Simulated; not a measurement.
{"formula": "Fe4Al13", "space_group": "C2/m", "property": "magnetic order and moments", "units": {"net spin moment": "μB per formula unit", "spin moment of Fe": "μB"}, "notes": ["An atom's calculated moment is the spin within a sphere whose radius is about 0.4 of its shortest bond. That isn't what is measured: in an ionic crystal it leaves out part of the ion's spin, a tenth in one test. So no difference from a measured moment is worked out.", "A hybrid's magnetic order is among a few collinear orders from r²SCAN's search.", "A ground state's net spin moment is of the spins alone.", "A ground state's spin moment of Fe is of the spin within an atomic sphere.", "A ground state's magnetic order is among collinear orders.", "The starting structure is a calculated one from the Materials Project, with 51 atoms in the primitive cell.", "Each ground state has the lowest of a few collinear magnetic orders, which needn't be the real crystal's.", "A method without structure_from relaxed the crystal itself. Its time sums all of its runs on this crystal, with any search of magnetic orders. A method with structure_from starts from that ground state, whose runs its time leaves out, and so does one with relaxed_again_from, which then relaxes the crystal by its own method. Runs on elements and free atoms, which many crystals share, are mostly left out too. Machines differ, so like runs' times can differ severalfold. K-points are counted before symmetry."], "calculated": {"the local density approximation": [{"method": "LDA", "program": "our DFT code", "values": {"magnetic order": "none", "net spin moment": 0.0, "spin moment of Fe": 0.0}, "vCPU_hours": 6.3, "longest_run": "Our DFT code, LDA single point (51 atoms, 64 k-points, spin-polarised, light settings): 1.9 min on 16 vCPUs (Intel Xeon)"}], "GGAs": [{"method": "AM05", "program": "VASP 6.6.1", "values": {"magnetic order": "none", "net spin moment": 0.0, "spin moment of Fe": 0.0}}, {"method": "BLYP", "program": "our DFT code", "values": {"magnetic order": "none", "net spin moment": 0.0, "spin moment of Fe": 0.0}, "vCPU_hours": 15, "longest_run": "Our DFT code, BLYP single point (51 atoms, 48 k-points, spin-polarised, light settings): 12 min on 16 vCPUs (Intel Xeon)"}, {"method": "PBE", "program": "our DFT code", "values": {"magnetic order": "none", "net spin moment": 0.0, "spin moment of Fe": 0.0}, "vCPU_hours": 10, "longest_run": "Our DFT code, PBE single point (51 atoms, 48 k-points, spin-polarised, light settings): 5.6 min on 16 vCPUs (AMD EPYC)"}, {"method": "PBEsol", "program": "our DFT code", "values": {"magnetic order": "none", "net spin moment": 0.0, "spin moment of Fe": 0.0}, "vCPU_hours": 6.3, "longest_run": "Our DFT code, PBEsol single point (51 atoms, 64 k-points, spin-polarised, light settings): 95 s on 16 vCPUs (AMD EPYC)"}, {"method": "revPBE", "program": "our DFT code", "values": {"magnetic order": "none", "net spin moment": 0.0, "spin moment of Fe": 0.0}, "vCPU_hours": 11, "longest_run": "Our DFT code, revPBE single point (51 atoms, 48 k-points, spin-polarised, light settings): 5.5 min on 16 vCPUs (AMD EPYC)"}, {"method": "RPBE", "program": "our DFT code", "values": {"magnetic order": "none", "net spin moment": 0.0, "spin moment of Fe": 0.0}, "vCPU_hours": 7.5, "longest_run": "Our DFT code, RPBE single point (51 atoms, 48 k-points, spin-polarised, light settings): 3.7 min on 16 vCPUs (AMD EPYC)"}], "GGAs with dispersion forces": [{"method": "BEEF-vdW", "program": "VASP 6.6.1", "values": {"magnetic order": "none", "net spin moment": 0.0, "spin moment of Fe": 0.0}}, {"method": "optB86b-vdW", "program": "VASP 6.6.1", "values": {"magnetic order": "none", "net spin moment": 0.0, "spin moment of Fe": 0.0}}, {"method": "optB88-vdW", "program": "VASP 6.6.1", "values": {"magnetic order": "none", "net spin moment": 0.0, "spin moment of Fe": 0.0}}, {"method": "PBE+D3", "program": "our DFT code", "values": {"magnetic order": "none", "net spin moment": 0.0, "spin moment of Fe": 0.0}, "vCPU_hours": 6.5, "longest_run": "Our DFT code, PBE+D3 single point (102 atoms, 30 k-points, spin-polarised, light settings): 3.5 min on 16 vCPUs (Intel Xeon)"}, {"method": "rev-vdW-DF2", "program": "VASP 6.6.1", "values": {"magnetic order": "none", "net spin moment": 0.0, "spin moment of Fe": 0.0}}, {"method": "revPBE+D3", "program": "our DFT code", "values": {"magnetic order": "none", "net spin moment": 0.0, "spin moment of Fe": 0.0}, "vCPU_hours": 6.4, "longest_run": "Our DFT code, revPBE+D3 single point (102 atoms, 32 k-points, spin-polarised, light settings): 81 s on 16 vCPUs (AMD EPYC)"}, {"method": "rVV10", "program": "VASP 6.6.1", "values": {"magnetic order": "none", "net spin moment": 0.0, "spin moment of Fe": 0.0}}, {"method": "vdW-DF-cx", "program": "VASP 6.6.1", "values": {"magnetic order": "none", "net spin moment": 0.0, "spin moment of Fe": 0.0}}, {"method": "vdW-DF2", "program": "VASP 6.6.1", "values": {"magnetic order": "none", "net spin moment": 0.0, "spin moment of Fe": 0.0}}, {"method": "vdW-DF3-opt2", "program": "VASP 6.6.1", "values": {"magnetic order": "none", "net spin moment": 0.0, "spin moment of Fe": 0.0}}], "meta-GGAs": [{"method": "LAK", "program": "VASP 6.6.1", "qualified_as": {"net spin moment": "in its own antiferromagnetic order"}, "values": {"magnetic order": "antiferromagnetic", "net spin moment": 0.0, "spin moment of Fe": 1.91}}, {"method": "MS2", "program": "VASP 6.6.1", "qualified_as": {"magnetic order": "undecided"}, "notes": ["In our tests on magnetic metals, MS2's runs in VASP on one structure settled in states up to 0.17 eV per atom apart."], "values": {"magnetic order": "ferromagnetic", "net spin moment": 1.19, "spin moment of Fe": 0.91}}, {"method": "revTPSS", "program": "VASP 6.6.1", "values": {"magnetic order": "none", "net spin moment": 0.0, "spin moment of Fe": 0.0}}, {"method": "r²SCAN", "program": "our DFT code", "qualified_as": {"net spin moment": "in its own antiferromagnetic order"}, "notes": ["In our tests r²SCAN made most magnetic metals' net moments too large, a few by over half. A weak moment can be several times too large, and even a large one may not be real."], "values": {"magnetic order": "antiferromagnetic", "net spin moment": 0.0, "spin moment of Fe": 0.97}, "vCPU_hours": 66, "longest_run": "Our DFT code, r²SCAN single point (51 atoms, 64 k-points, spin-polarised, light settings): 40 min on 16 vCPUs (Intel Xeon)"}, {"method": "r²SCAN", "program": "VASP 6.6.1", "qualified_as": {"magnetic order": "undecided"}, "notes": ["In our tests r²SCAN made most magnetic metals' net moments too large, a few by over half. A weak moment can be several times too large, and even a large one may not be real."], "values": {"magnetic order": "ferromagnetic", "net spin moment": 1.12, "spin moment of Fe": 1.0}}, {"method": "r²SCAN+D3", "program": "our DFT code", "qualified_as": {"net spin moment": "in its own antiferromagnetic order"}, "notes": ["In our tests, without D3, r²SCAN made most magnetic metals' net moments too large, a few by over half. A weak moment can be several times too large, and even a large one may not be real."], "values": {"magnetic order": "antiferromagnetic", "net spin moment": 0.0, "spin moment of Fe": 1.24}, "vCPU_hours": 200, "longest_run": "Our DFT code, r²SCAN+D3 relaxation (51 atoms, 64 k-points, spin-polarised, 8 steps): 83 min on 32 vCPUs (Intel Xeon)"}, {"method": "r²SCAN+D4", "program": "our DFT code", "qualified_as": {"net spin moment": "in its own antiferromagnetic order"}, "notes": ["In our tests, without D4, r²SCAN made most magnetic metals' net moments too large, a few by over half. A weak moment can be several times too large, and even a large one may not be real."], "values": {"magnetic order": "antiferromagnetic", "net spin moment": 0.0, "spin moment of Fe": 1.26}, "vCPU_hours": 208, "longest_run": "Our DFT code, r²SCAN+D4 relaxation (51 atoms, 64 k-points, spin-polarised, 11 steps): 2.2 h on 32 vCPUs (Intel Xeon)"}, {"method": "r²SCAN+rVV10", "program": "our DFT code", "qualified_as": {"net spin moment": "in its own antiferromagnetic order"}, "notes": ["In our tests, without rVV10, r²SCAN made most magnetic metals' net moments too large, a few by over half. A weak moment can be several times too large, and even a large one may not be real."], "values": {"magnetic order": "antiferromagnetic", "net spin moment": 0.0, "spin moment of Fe": 0.94}, "vCPU_hours": 185, "longest_run": "Our DFT code, r²SCAN+rVV10 single point (51 atoms, 64 k-points, spin-polarised, light settings): 33 min on 16 vCPUs (Intel Xeon)"}], "hybrid functionals": [{"method": "B3LYP", "program": "our DFT code", "qualified_as": {"magnetic order": "undecided"}, "values": {"magnetic order": "ferrimagnetic", "net spin moment": 1.22, "spin moment of Fe": 1.77}, "vCPU_hours": 177, "longest_run": "Our DFT code, B3LYP relaxation (51 atoms, 9 k-points, spin-polarised, 8 steps): 2.4 h on 16 vCPUs (AMD EPYC)"}, {"method": "HSE06", "program": "our DFT code", "qualified_as": {"magnetic order": "undecided"}, "values": {"magnetic order": "ferrimagnetic", "net spin moment": 0.01, "spin moment of Fe": 2.35}, "vCPU_hours": 132, "longest_run": "Our DFT code, HSE06 relaxation (51 atoms, 9 k-points, spin-polarised, 6 steps): 70 min on 16 vCPUs (AMD EPYC)"}, {"method": "HSEsol", "program": "our DFT code", "qualified_as": {"magnetic order": "undecided"}, "values": {"magnetic order": "ferrimagnetic", "net spin moment": 1.43, "spin moment of Fe": 2.02}, "vCPU_hours": 178, "longest_run": "Our DFT code, HSEsol relaxation (51 atoms, 9 k-points, spin-polarised, 6 steps): 4.6 h on 16 vCPUs (Intel Xeon)"}, {"method": "r²SCAN0", "program": "our DFT code", "qualified_as": {"magnetic order": "undecided"}, "values": {"magnetic order": "ferrimagnetic", "net spin moment": 0.33, "spin moment of Fe": 2.67}, "vCPU_hours": 180, "longest_run": "Our DFT code, r²SCAN0 relaxation (51 atoms, 9 k-points, spin-polarised, 8 steps): 3.1 h on 16 vCPUs (AMD EPYC)"}, {"method": "r²SCANh", "program": "our DFT code", "qualified_as": {"magnetic order": "undecided"}, "values": {"magnetic order": "ferrimagnetic", "net spin moment": 0.92, "spin moment of Fe": 1.94}, "vCPU_hours": 105, "longest_run": "Our DFT code, r²SCANh relaxation (51 atoms, 9 k-points, spin-polarised, 5 steps): 2.0 h on 16 vCPUs (Intel Xeon)"}]}, "without_a_value": [{"methods": ["HSE06+D3 in our DFT code", "PBE0 in our DFT code", "OFR2 in VASP"], "why": "It gave no result. The electrons did not reach self-consistency."}, {"methods": ["PBE+U in our DFT code"], "why": "Our set-up doesn't run it: PBE+U's Hubbard U and elements' energies were fitted to oxides, and don't hold in an alloy."}, {"methods": ["SCAN in VASP"], "why": "Our set-up doesn't run it."}]}